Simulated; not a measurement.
{"formula": "C14H12N4", "space_group": "P-1", "property": "Bader charges", "method": {"name": "r²SCAN+rVV10, with Bader's analysis of the density", "program": "our DFT code", "known_error": "In our tests on over 100 crystals, our DFT code's and VASP's mean charges of an element differed by 0.01 e in the median, and by about 0.3 e at most, in perchlorates, where our DFT code's match a calculation with all the electrons."}, "notes": ["Sites are numbered by element in the order of the structure's list, and are given only where an element's atoms differ by 0.05 e or more.", "A Bader charge is not an oxidation state: in a salt it's usually smaller, and in an alloy it also counts how the atoms share the space.", "Our own script averages the atoms' charges, and gives any maximum of the density on a bond between two like atoms of a non-metal or metalloid to those atoms.", "The remaining notes are on the crystal's structure and ground state.", "In a crystal of molecules, the gap in r²SCAN+rVV10 was typically 35 to 45% narrower than by G₀W₀ in our tests."], "values": {"mean_charges_e": {"C": 0.26, "H": 0.14, "N": -1.33}, "charges_of_unlike_sites_e": {"C1": 0.55, "C2": -0.02, "C3": -0.02, "C4": 0.53, "C5": -0.03, "C6": 0.11, "C7": 0.55, "C8": 0.88, "C9": -0.04, "C10": -0.03, "C11": 0.62, "C12": -0.04, "C13": 0.56, "C14": 0.01, "H1": 0.1, "H2": 0.05, "H3": 0.07, "H4": 0.09, "H5": 0.5, "H6": 0.06, "H7": 0.05, "H8": 0.06, "H9": 0.07, "H10": 0.49, "H11": 0.1, "H12": 0.05}, "mean_basin_volumes_Å3": {"C": 9.9, "H": 6.1, "N": 17.8}}, "structure": {"cell": {"a": 4.238, "b": 11.594, "c": 11.907, "alpha": 98.08, "beta": 98.97, "gamma": 92.93}, "sites": [["C", "2i", 0.0126, 0.3699, 0.2355], ["C", "2i", 0.0756, 0.1887, 0.7003], ["C", "2i", 0.1671, 0.4556, 0.3256], ["C", "2i", 0.1425, 0.1661, 0.8125], ["C", "2i", 0.1826, 0.1139, 0.6149], ["C", "2i", 0.2053, 0.7233, 0.7434], ["C", "2i", 0.2548, 0.4572, 0.1047], ["C", "2i", 0.2593, 0.7243, 0.63], ["C", "2i", 0.3681, 0.5431, 0.3016], ["C", "2i", 0.3477, 0.0195, 0.645], ["C", "2i", 0.3715, 0.8106, 0.8282], ["C", "2i", 0.4125, 0.545, 0.1882], ["C", "2i", 0.405, 0.0036, 0.7601], ["C", "2i", 0.4105, 0.0961, 0.2022], ["H", "2i", 0.0562, 0.7375, 0.3207], ["H", "2i", 0.0674, 0.2234, 0.8824], ["H", "2i", 0.1296, 0.4522, 0.413], ["H", "2i", 0.1375, 0.1303, 0.5267], ["H", "2i", 0.1889, 0.7528, 0.9557], ["H", "2i", 0.2315, 0.0628, 0.1266], ["H", "2i", 0.2824, 0.4543, 0.0153], ["H", "2i", 0.2855, 0.1332, 0.2706], ["H", "2i", 0.4337, 0.9585, 0.5812], ["H", "2i", 0.4754, 0.876, 1.0011], ["H", "2i", 0.4867, 0.6095, 0.3706], ["H", "2i", 0.4309, 0.388, 0.8339], ["N", "2i", 0.0604, 0.3718, 0.1263], ["N", "2i", 0.3058, 0.7253, 0.5364], ["N", "2i", 0.3036, 0.076, 0.8426], ["N", "2i", 0.3373, 0.818, 0.9376]], "relaxed_in": "r²SCAN+rVV10", "starting_structure": "a measured one from the Crystallography Open Database"}, "ground_state": {"method": "r²SCAN+rVV10", "program": "our DFT code", "energy_above_hull_meV_per_atom": 212, "magnetic_order": "none"}, "notes_on_the_results": {"notes": ["The remaining notes are on the crystal's structure and ground state.", "Its volume ends 7% smaller than in the measured structure from which it began. The calculation leaves out thermal and zero-point expansion."]}, "run_times": {"this_property": ["Our DFT code, r²SCAN+rVV10 single point with Bader charges (60 atoms, 81 k-points): 47 s on 16 vCPUs (Intel Xeon)."]}}